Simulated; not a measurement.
{"formula": "Pd3Au4Bi", "space_group": "Immm", "property": "plasma frequency and Fermi velocity", "method": {"name": "r²SCAN", "program": "The DFT code and BoltzTraP2 26.3.1", "known_error": "In our tests on 28 metals, its plasma frequencies missed the measured ones by 13% in the median and were mostly too high, most of all in the magnets Fe and FeSn, at 1.7 and 2.6 times the measured."}, "notes": ["BoltzTraP2 interpolated the bands from 258 irreducible k-points. The sums over the Fermi surface are at 300 K, without spin–orbit coupling. The plasma frequency is Drude's, unscreened. All electrons are taken to have one mean free path λ, which isn't calculated. Correlations that make electrons heavier are left out."], "structure": {"cell": {"a": 4.731, "b": 4.903, "c": 12.217}, "sites": [["Pd", "2a", 0, 0, 0], ["Pd", "4j", 0.5, 0, 0.3744], ["Au", "4i", 0, 0, 0.2421], ["Au", "4j", 0.5, 0, 0.1297], ["Bi", "2c", 0.5, 0.5, 0]], "relaxed_in": "r²SCAN", "starting_structure": "a calculated one from the Alexandria database"}, "values": {"plasma_frequency_eV": 5.27, "rms_fermi_velocity_1e5_m_per_s": 6.36, "resistivity_times_mean_free_path_1e-16_ohm_m2": 12.2, "lowest_plasma_frequency_eV": 4.53, "highest_plasma_frequency_eV": 5.88, "resistivity_times_mean_free_path_along_best_axis_1e-16_ohm_m2": 10.4, "resistivity_times_mean_free_path_along_worst_axis_1e-16_ohm_m2": 15.7}, "ground_state": {"method": "r²SCAN", "program": "dft", "energy_above_hull_meV_per_atom": 87, "magnetic_order": "none"}, "notes_on_the_results": {"notes": ["The plasma frequency is 5.88 eV along a, 5.32 along b and 4.53 along c, with a root mean square of 5.27. On their own k-mesh, these sums have 0.47 states per eV and atom at the Fermi level.", "The resistivity times λ is 10.4 × 10⁻¹⁶ Ω m² along a, 11.7 along b and 15.7 along c, with a harmonic mean of 12.2."]}, "run_times": {"this_property": ["r²SCAN single point with band energies (8 atoms, 320 k-points, bands at 98 k-points): 36 s on 4 vCPUs (Intel Xeon).", "r²SCAN single point with band energies, 2 runs (8 atoms, 320 k-points): 18 s (bands at 258 k-points) and 24 s (bands at 320 k-points) on 16 vCPUs (Intel Xeon).", "BoltzTraP2, band interpolation and Boltzmann transport, 2 runs (8 atoms, 6 bands): 6 s (98 irreducible k-points) and 7 s (258 irreducible k-points) on 4 vCPUs (AMD EPYC).", "Together these used 14 vCPU-minutes."]}}